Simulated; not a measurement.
{"formula": "CaSiN2", "space_group": "Pbca", "property": "point defect", "of": {"defect": "P on Si's site", "site": ["Si", "8c", 0.2272, 0.5163, 0.812]}, "method": {"name": "HSE06 supercell at one k-point, with the atoms held where r²SCAN left them after a search in PBEsol, and corrected for its size", "program": "VASP 6.6.1, with our DFT code for the band gap and the permittivities, and pydefect 0.10.1 for the correction", "known_error": "Twenty donors' levels were 0.13 eV from measured ones on average, but the eight deeper than 0.1 eV were 0.3 off and the worst 1.2."}, "notes": ["VASP then ran HSE06 on six of the defect's structures and on the perfect cell, with the atoms held. Those are the states that were stable in r²SCAN or might become so, and the hybrid hasn't tested any other charge. The valence-band top is the perfect cell's highest level, moved by r²SCAN's step from its k-point to the true top, and the gap of 4.7 eV is HSE06's by our DFT code.", "Only the nearest neighbours are listed, so longer bonds may be left out.", "The remaining notes are on the crystal's structure and ground state.", "A real form can lie above another if it is made at high pressure or temperature. DFT can also misrank two forms, as r²SCAN puts rutile above anatase, and hcp Co above bcc.", "The gap in r²SCAN is typically 20 to 30% too narrow, by our tests."], "caution": "Some of these results are doubtful; see the notes after them.", "values": {"host_band_gap_eV": 4.75, "stable_charges": null, "transition_levels": [{"charges": "+1/-1", "above_valence_band_eV": 4.07, "below_conduction_band_eV": 0.67}, {"charges": "-1/-3", "above_valence_band_eV": null, "below_conduction_band_eV": null}]}, "structure": {"cell": {"a": 5.121, "b": 10.196, "c": 14.788}, "sites": [["Ca", "8c", 0.1521, 0.2257, 0.1875], ["Ca", "8c", 0.241, 0.509, 0.5651], ["Si", "8c", 0.1837, 0.23, 0.4373], ["Si", "8c", 0.2272, 0.5163, 0.812], ["N", "8c", 0.0949, 0.5232, 0.2156], ["N", "8c", 0.1486, 0.7231, 0.0354], ["N", "8c", 0.1953, 0.5732, 0.4091], ["N", "8c", 0.2234, 0.1799, 0.8382]], "relaxed_in": "r²SCAN", "starting_structure": "a measured one from the Crystallography Open Database"}, "ground_state": {"method": "r²SCAN", "program": "our DFT code", "energy_above_hull_meV_per_atom": 14, "magnetic_order": "none"}, "notes_on_the_results": {"notes": ["Charges from +1 to −3 were calculated, in a supercell of 128 atoms whose images lie 10.2 Å apart. There, at one mean-value k-point, away from Γ, VASP relaxed 21 defect structures with PBEsol, and then, with r²SCAN, the best at each charge that the defect held. A relaxation stops, often at its first step in the second functional, once it is predicted to gain under 4 meV more in the first or 8 meV in the second, and that gain is counted. One that runs out of steps may have up to 50 meV left. The size correction (after Kumagai and Oba) uses a static permittivity of 10.9 to 17.4 by axis. Of two sites it is on the one that is lowest at a charge of +1, by 0.16 eV in PBEsol. Its other charges were started only there, and on another site its levels may differ.", "The study in r²SCAN has these doubts. At a charge of −3, but for the move of the conduction-band bottom to HSE06's, electrons are bound hardly more deeply than in the perfect crystal, if at all, and may lie on the host. So that charge isn't counted. Whether a charge more negative than −1 is stable isn't known, since that turns on an energy that this method can't give. The hybrid ran only on its structures, so a level beside a charge of −3 isn't settled here either.", "As the Fermi level rises through the gap, the defect's charge seems to go from +1 to −1, then −3. (+1/−1) lies 4.07 eV above the valence-band top and 0.67 eV below the conduction-band bottom. It takes more than one electron at once (negative U), and there the charge 0 lies 0.55 eV higher by a hydrogen-like estimate. (−1/−3) isn't settled, and came out 4.25 eV above the valence-band top and 0.50 eV below the conduction-band bottom. It takes more than one electron at once (negative U), and there the charge −2 lies 0.42 eV higher.", "Counting from the valence-band top, the study from r²SCAN's energies, in the same gap, has (+1/−1) at 4.04 eV; (−1/−3) at 4.25 eV. Not all of that study's levels are settled.", "At a charge of +1, it has 4 N at 1.65 Å, where Si had 4 N at 1.74 Å. At a charge of −1, it has 3 N at 1.73 Å, where Si had 4 N at 1.74 Å (of which 1 N is now 2.45 Å away), and lies 0.4 Å off the site, and one N atom has moved 1.0 Å off its site. At a charge of −3, it has 2 N at 1.72 to 1.76 Å, where Si had 4 N at 1.74 Å (of which 2 N are now 2.89 to 3.47 Å away), and lies 1.5 Å off the site, and one Ca atom has moved 0.9 Å towards the defect's site.", "At a charge of −3 at least one starting structure didn't settle, or rearranged the whole cell, and is left out.", "HSE06 often makes so wide a gap too narrow, by a few tenths of an eV or, in the widest, by over 2 eV, so levels may lie further from one edge or both than is given, and one just inside the true gap may be missed.", "The remaining notes are on the crystal's structure and ground state.", "The crystal lies 14 meV per atom above another structure of this formula, one from our own calculations in space group P2_12_12_1."]}, "run_times": {"this_property": ["Our DFT code, r²SCAN single point (64 atoms, 16 k-points): 15 s on 16 vCPUs (AMD EPYC).", "Our DFT code, HSE06 single point with band energies (64 atoms, 8 k-points, bands at 1 k-point): 3.4 min on 32 vCPUs (AMD EPYC).", "Our DFT code, r²SCAN single point with band energies (64 atoms, 30 k-points, bands at 4 k-points): 25 s on 16 vCPUs (AMD EPYC).", "Our DFT code, r²SCAN DFPT Γ-point phonons, permittivity and Born charges with their ground state (64 atoms, 16 k-points, further k-points of its own for the field's response): 5.7 min on 16 vCPUs (AMD EPYC).", "pydefect, finite-size charge corrections, 37 runs: 3 to 9 s each on 4 vCPUs (AMD EPYC), summing to 2.2 min.", "Its runs, timed or not, include those on the perfect crystal, and the semilocal search for the defect's structures."]}}